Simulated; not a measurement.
{"formula": "HfTi2Te4", "space_group": "C2/m", "property": "band gap", "method": {"name": "HSE06, without phonons or spin–orbit coupling", "program": "dft", "known_error": "In our tests HSE06 left no gap in two magnets that are measured to have one of about 1 eV or more."}, "notes": ["The calculation keeps the crystal's symmetry, so it could miss a gap that needs orbitals or charges to order, or atoms to pair.", "The remaining notes are on the crystal's structure and ground state.", "r²SCAN+rVV10 can give a metal moments that are too large, or that the real one lacks, and can choose the wrong order."], "caution": "The crystal's structure or ground state is in some doubt; see the notes after the results.", "structure": {"cell": {"a": 14.564, "b": 3.927, "c": 7.14, "beta": 119.22}, "sites": [["Hf", "2a", 0, 0, 0], ["Ti", "4i", 0.2459, 0, 0.1984], ["Te", "4i", 0.1119, 0, 0.7647], ["Te", "4i", 0.363, 0, 0.6891]], "relaxed_in": "r²SCAN+rVV10", "starting_structure": "a calculated one from the Alexandria database"}, "values": {"band_gap_eV": 0.0, "sizes_of_the_largest_moments_within_atomic_spheres_μB": {"Ti": 0.95, "Hf": 0.17}}, "ground_state": {"method": "r²SCAN+rVV10", "program": "dft", "energy_above_hull_meV_per_atom": 27, "band_gap_eV": 0.0, "band_gap_with_spin_orbit_eV": 0.0, "magnetic_order": "ferromagnetic", "kind_of_order_is_decided_in_this_method": false}, "notes_on_the_results": {"notes": ["Neither spin has a gap at the Fermi level in HSE06.", "The remaining notes are on the crystal's structure and ground state.", "The magnetic order is undecided, since the lowest states are too close to rank with confidence."]}, "run_times": {"this_property": ["HSE06 single point with band energies, 2 runs (7 atoms, 108 k-points, bands at 11 k-points, spin-polarised): 1.8 to 2.1 min each on 16 vCPUs (AMD EPYC).", "PBEsol+U single point, 4 runs (7 atoms, 16 k-points, spin-polarised): 9 to 47 s each on 4 vCPUs (AMD EPYC), summing to 91 s.", "PBEsol+U search for the lowest filling of the orbitals (7 atoms, 16 k-points, spin-polarised, light settings): 82 s on 4 vCPUs (AMD EPYC).", "Together these used 74 vCPU-minutes."]}}